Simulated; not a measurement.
{"formula": "MgGa2S4", "space_group": "P-42m", "property": "band gap", "method": {"name": "HSE06, without phonons or spin–orbit coupling, but for the values that name the coupling", "program": "dft", "known_error": "In our tests on 150 semiconductors to which it gave 1 to 4 eV, HSE06 missed the measured gap by 0.3 eV on average, and was up to about 1 eV too narrow in ionic ones."}, "notes": ["HSE06's band edges were sought on its k-mesh, at points where the ground state's bands lie at or near their edges, and where its own levels pointed to a narrower gap. So a place that symmetry doesn't fix is usually taken from those bands, and is only rough.", "Coordinates of k are in the reciprocal axes of the conventional cell."], "structure": {"cell": {"a": 5.199, "c": 5.698}, "sites": [["Mg", "1a", 0, 0, 0], ["Ga", "2f", 0.5, 0, 0.5], ["S", "4n", 0.264, 0.264, 0.2596]], "relaxed_in": "r²SCAN", "starting_structure": "a calculated one from the Alexandria database"}, "values": {"band_gap_eV": 3.25, "gap_type": "indirect, but nearly direct", "valence_top_at": "near k = (0.29, 0.29, 0)", "conduction_bottom_at": "Γ", "least_direct_gap_eV": 3.27, "least_direct_gap_at": "Γ", "band_gap_with_spin_orbit_eV": 3.24}, "ground_state": {"method": "r²SCAN", "program": "dft", "energy_above_hull_meV_per_atom": 23, "band_gap_eV": 2.6, "magnetic_order": "none"}, "notes_on_the_results": {"notes": ["The gap with spin–orbit coupling is HSE06's, less the 0.01 eV that the coupling takes from the gap in r²SCAN on this structure.", "The remaining notes are on the crystal's structure and ground state.", "The crystal lies 23 meV per atom above another structure of this formula, one from the Materials Project in space group C2/c."]}, "run_times": {"this_property": ["HSE06 single point with band energies (7 atoms, 54 k-points, bands at 5 k-points): 11 s on 16 vCPUs (AMD EPYC).", "r²SCAN+SOC single point with band energies (7 atoms, 54 k-points, with a search for the band edges over many further k-points): 14 s on 16 vCPUs (AMD EPYC).", "Together these used 6.7 vCPU-minutes.", "Of these, the runs added for a study of the band edges with spin–orbit coupling (methods run: r²SCAN+SOC) used 3.7 vCPU-minutes.", "A calculation may also rest on runs that weren't added for it."]}}